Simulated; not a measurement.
{"material": "amorphous SiO₂/largely crystalline HfO₂ with an oxide layer of 75% Ti and 25% Be", "family": "dipole layers between amorphous silica and largely crystalline hafnia", "design": {"dopant": "Ti", "codopant": "Be", "share": 25}, "added_cations_1e14_per_cm2": {"Be": 1.81, "Ti": 5.44}, "method": "Learned potentials made this structure. NEP89 quenched the two films, and PET-MAD relaxed them, and then, with every mass set to 25 u, melted the middle of the stack at 5000 K, held it at 3200 K for 4.5 ps, cooled it to 1400 K in 9 ps and then to 100 K, and relaxed it. r²SCAN at 500 eV (PAW, Γ point, dipole correction) then relaxed it for up to 12 steps, towards 0.12 eV/Å. Atoms tagged 0 stayed where the potentials put them, and those tagged 2 moved as one body. The undoped stacks' and crystalline oxides' values were calculated beforehand in the DFT code, with the same PAW files. A threshold shift is the vacuum step of a blank, which is the same stack with a layer of HfO₂, less this stack's.", "check_against_measurements": "This method missed its check: for six elements, differences between mean shifts were 0.32 V off, where 0.25 was allowed and predicting no change gives 0.44. That supports a large change's direction, and not its size. The other quantities are unchecked. No measured shift was compared for Be. Measured with Ti alone, in other stacks: about +0.25 V for 1 nm of its oxide (Maeng et al., Applied Physics Letters 96, 082905, 2010).", "limits": "There is no silicon channel, gate metal or fixed charge, and the layer was put at the interface by hand. The potentials have no explicit long-range electrostatics. PET-MAD's energies favour large dipoles more than r²SCAN's do, so it probably exaggerates differences between layers. The slab's free faces can set its gap. The melt's height is fixed by an assumed volume for each oxide, which the added thickness mostly repeats.", "note": "This is one small glass. Its step scatters from glass to glass by 0.6 to 1.2 V, depending on the layer, so only the mean of many is a prediction. A state's shares are as the DFT code divides it among the atoms, and another division would give other shares.", "zero_of_the_shifts": "The blank only adds HfO₂ to HfO₂, which should shift nothing, yet its vacuum step lies 0.26 ± 0.05 V from that of the stack with no layer, for an unknown cause. So the zero of these shifts is unsure by about that much, and those from the blank were mostly more negative than the measured ones. This layer's mean shift is negative from the blank and positive from the stack with no layer, so the calculation doesn't show which way it moves a threshold.", "threshold_shift_of_all_cells_V": {"mean": -0.066, "standard_error": 0.066, "cells": 126, "mean_from_the_stack_with_no_layer": 0.199}, "r2SCAN": {"vacuum_step_hafnia_less_silica_eV": -1.001, "slab_gap_eV": 3.24, "highest_filled_state_shares": {"Si": 0.0, "O": 0.95, "Hf": 0.05, "Be": 0.0, "Ti": 0.0}, "lowest_empty_state_shares": {"Si": 0.0, "O": 0.19, "Hf": 0.02, "Be": 0.0, "Ti": 0.79}, "threshold_shift_V": -0.782, "largest_force_left_eV_per_angstrom": 0.064, "dopants": {"Be": {"effective_coordination_number": 3.31, "oxygen_bond_angstrom": 1.602, "share_of_its_oxygens_on_Si": 0.71, "share_of_its_oxygens_on_Hf": 0.29}, "Ti": {"effective_coordination_number": 4.08, "oxygen_bond_angstrom": 1.85, "share_of_its_oxygens_on_Si": 0.38, "share_of_its_oxygens_on_Hf": 0.58}}, "Si_O_Si_bridges": 40, "oxygens_on_one_Si": 16, "O_O_bonds": 0}, "structure_from_the_learned_potentials": {"cell_angstrom": [10.5, 10.5, 29.0], "elements": "Si Si Si O O Si O Si O O O O O Si O Si O Si O O O Si O O Si O O O O O Si Si Si O Si Si O Si O O O O Si O Si O O O O O Si Si O O O Si Si O O O Si O O Si O O O O O O O O O O Hf O Hf Hf Hf O O Hf O O O O O O Hf Hf O Hf Hf O O Hf Hf O O Hf Hf Hf O O O Hf O Hf O Hf Hf O O O O O Hf O O Hf O O O O O O O O O O Hf O O O O O Hf O O Hf O O O Hf O O O O Be Ti O Ti Ti O Be Ti O Ti O O Ti O O O O O", "tags": "0111111110000101010111011111001000110011111001111100000000010000100101112111222211211221122121221212212121112212111211221111212112112221212222211111111111111111111111", "positions_angstrom": [[6.223, 4.49, 6.725], [6.102, 4.443, 9.841], [8.299, 2.508, 10.879], [2.526, 1.152, 12.21], [0.113, 0.718, 13.799], [1.025, 5.816, 11.126], [0.806, 4.913, 9.79], [9.427, 6.023, 13.421], [2.489, 5.503, 11.65], [4.187, 0.811, 6.074], [7.568, 8.087, 6.176], [6.368, 3.982, 8.253], [7.666, 4.291, 5.977], [0.812, 4.553, 14.975], [9.73, 7.758, 7.657], [4.109, 0.783, 12.138], [4.166, 2.169, 8.268], [5.367, 2.171, 14.564], [9.373, 4.705, 7.911], [8.969, 2.197, 12.305], [4.502, 9.786, 12.62], [3.644, 8.431, 12.337], [4.89, 8.663, 6.529], [7.989, 5.437, 12.911], [8.225, 8.692, 14.393], [6.722, 5.941, 10.271], [6.549, 9.188, 10.602], [4.846, 1.867, 13.064], [3.679, 10.112, 8.368], [10.27, 10.38, 7.385], [7.238, 10.294, 9.614], [9.988, 9.17, 8.399], [6.169, 7.696, 6.985], [6.127, 0.39, 8.55], [7.027, 7.688, 10.103], [4.09, 5.541, 11.85], [9.416, 6.224, 5.628], [9.2, 7.764, 6.122], [9.434, 3.134, 9.946], [0.704, 7.339, 10.81], [9.359, 7.523, 13.995], [4.48, 3.296, 15.392], [1.116, 8.878, 10.637], [8.571, 9.499, 9.076], [10.389, 3.931, 8.924], [4.495, 7.163, 11.705], [7.897, 0.978, 10.484], [6.972, 3.426, 10.756], [2.622, 8.981, 11.179], [8.145, 3.872, 16.536], [9.216, 4.729, 6.281], [3.746, 9.859, 6.748], [6.428, 7.874, 8.608], [5.076, 3.48, 6.119], [2.205, 9.547, 6.207], [0.645, 10.102, 6.051], [0.906, 2.618, 6.382], [0.977, 9.071, 9.019], [0.717, 1.18, 5.58], [4.648, 4.65, 10.536], [3.995, 2.358, 6.648], [5.842, 6.102, 6.687], [2.51, 2.918, 6.256], [4.596, 0.791, 9.031], [4.568, 0.992, 10.6], [0.59, 2.769, 8.002], [10.373, 3.712, 5.705], [0.074, 9.918, 11.329], [10.183, 8.895, 5.356], [2.716, 9.672, 18.663], [5.472, 0.714, 15.322], [4.522, 5.016, 13.274], [9.781, 4.606, 21.822], [8.202, 3.06, 19.371], [7.81, 4.664, 18.314], [1.046, 5.985, 19.992], [1.032, 0.471, 22.114], [6.281, 8.38, 23.211], [2.777, 3.133, 23.214], [6.281, 9.854, 21.822], [4.676, 0.907, 20.01], [9.807, 1.75, 19.532], [6.28, 1.881, 21.629], [0.977, 0.625, 20.042], [0.89, 8.471, 19.588], [4.529, 1.837, 23.587], [1.03, 1.842, 23.587], [5.86, 3.668, 18.558], [6.419, 1.849, 19.44], [9.78, 3.135, 23.214], [2.782, 9.856, 21.828], [9.74, 7.215, 19.463], [6.277, 3.132, 23.213], [6.379, 5.361, 15.185], [1.031, 7.09, 23.587], [9.784, 8.384, 23.216], [5.834, 7.3, 16.024], [2.781, 1.884, 21.628], [6.323, 8.692, 17.49], [4.53, 0.47, 22.113], [4.528, 5.718, 22.107], [8.192, 9.675, 17.785], [6.284, 7.13, 21.625], [3.004, 3.652, 18.146], [8.026, 1.837, 23.585], [2.614, 7.542, 15.606], [1.434, 6.015, 15.074], [2.817, 1.049, 19.286], [8.031, 7.087, 23.58], [1.03, 5.723, 22.111], [6.255, 7.487, 19.528], [1.026, 4.284, 23.64], [0.519, 3.275, 19.297], [9.729, 5.609, 18.097], [8.306, 7.384, 11.033], [4.529, 4.278, 23.635], [1.114, 4.798, 18.326], [1.46, 8.915, 16.449], [9.786, 1.886, 21.63], [2.781, 8.382, 23.214], [2.657, 6.45, 17.957], [9.68, 4.917, 14.664], [6.782, 7.963, 14.452], [7.932, 5.957, 19.966], [8.029, 4.279, 23.636], [6.293, 6.178, 17.813], [9.783, 9.856, 21.827], [8.005, 8.476, 19.511], [4.508, 5.915, 19.852], [6.28, 4.604, 21.822], [2.797, 7.704, 19.593], [8.02, 0.652, 20.008], [4.532, 7.085, 23.58], [2.779, 7.133, 21.627], [9.791, 7.136, 21.628], [8.428, 9.403, 15.817], [8.029, 5.718, 22.109], [1.606, 1.304, 17.583], [2.777, 4.606, 21.825], [8.03, 0.468, 22.114], [4.533, 9.527, 23.638], [8.029, 9.528, 23.639], [1.033, 9.532, 23.644], [4.418, 5.065, 18.046], [9.814, 8.388, 17.799], [4.181, 5.99, 15.972], [4.052, 1.236, 17.475], [1.127, 3.79, 16.382], [4.766, 4.853, 14.796], [9.476, 0.374, 12.469], [6.869, 2.748, 14.348], [7.707, 4.236, 14.855], [2.663, 2.323, 16.608], [2.912, 7.983, 13.701], [7.741, 6.059, 11.538], [1.587, 1.74, 13.637], [8.268, 9.805, 13.21], [5.133, 10.371, 16.839], [4.626, 8.492, 19.769], [2.559, 1.367, 15.065], [0.81, 9.63, 17.967], [9.784, 0.436, 17.966], [10.48, 5.534, 12.323], [4.318, 8.697, 16.077], [1.276, 3.537, 13.809], [6.626, 0.666, 17.798]]}, "structure_after_r2SCAN": {"cell_angstrom": [10.5, 10.5, 29.0], "elements": "Si Si Si O O Si O Si O O O O O Si O Si O Si O O O Si O O Si O O O O O Si Si Si O Si Si O Si O O O O Si O Si O O O O O Si Si O O O Si Si O O O Si O O Si O O O O O O O O O O Hf O Hf Hf Hf O O Hf O O O O O O Hf Hf O Hf Hf O O Hf Hf O O Hf Hf Hf O O O Hf O Hf O Hf Hf O O O O O Hf O O Hf O O O O O O O O O O Hf O O O O O Hf O O Hf O O O Hf O O O O Be Ti O Ti Ti O Be Ti O Ti O O Ti O O O O O", "tags": "0111111110000101010111011111001000110011111001111100000000010000100101112111222211211221122121221212212121112212111211221111212112112221212222211111111111111111111111", "positions_angstrom": [[6.223, 4.49, 6.725], [6.156, 4.409, 9.835], [8.342, 2.476, 10.895], [2.546, 0.971, 12.128], [0.138, 0.608, 13.828], [1.093, 5.787, 11.053], [0.875, 4.907, 9.709], [9.565, 5.834, 13.363], [2.581, 5.565, 11.545], [4.187, 0.811, 6.074], [7.568, 8.087, 6.176], [6.368, 3.982, 8.253], [7.666, 4.291, 5.977], [0.96, 4.301, 14.893], [9.73, 7.758, 7.657], [4.14, 0.658, 12.105], [4.166, 2.169, 8.268], [5.506, 1.912, 14.512], [9.373, 4.705, 7.911], [9.008, 2.134, 12.319], [4.537, 9.663, 12.569], [3.709, 8.299, 12.281], [4.89, 8.663, 6.529], [8.135, 5.284, 12.812], [8.371, 8.474, 14.352], [6.786, 5.9, 10.239], [6.526, 9.195, 10.59], [4.875, 1.722, 13.043], [3.679, 10.112, 8.368], [10.27, 10.38, 7.385], [7.238, 10.289, 9.608], [9.988, 9.17, 8.399], [6.169, 7.696, 6.985], [6.127, 0.39, 8.55], [6.985, 7.676, 10.126], [4.168, 5.47, 11.807], [9.416, 6.224, 5.628], [9.2, 7.764, 6.122], [9.475, 3.15, 9.987], [0.642, 7.29, 10.778], [9.52, 7.334, 13.938], [4.671, 3.045, 15.37], [1.128, 8.812, 10.626], [8.571, 9.499, 9.076], [10.389, 3.931, 8.924], [4.646, 7.079, 11.668], [7.917, 0.969, 10.463], [7.013, 3.391, 10.756], [2.652, 8.802, 11.138], [8.348, 3.507, 16.37], [9.216, 4.729, 6.281], [3.746, 9.859, 6.748], [6.428, 7.874, 8.608], [5.076, 3.48, 6.119], [2.205, 9.547, 6.207], [0.645, 10.102, 6.051], [0.906, 2.618, 6.382], [0.977, 9.071, 9.019], [0.717, 1.18, 5.58], [4.693, 4.59, 10.493], [3.995, 2.358, 6.648], [5.842, 6.102, 6.687], [2.51, 2.918, 6.256], [4.596, 0.791, 9.031], [4.604, 0.965, 10.594], [0.59, 2.769, 8.002], [10.373, 3.712, 5.705], [0.126, 9.868, 11.348], [10.183, 8.895, 5.356], [2.932, 9.23, 18.588], [5.627, 0.432, 15.205], [4.566, 4.878, 13.215], [10.005, 4.124, 21.701], [8.428, 2.617, 19.21], [8.022, 4.237, 18.179], [1.268, 5.549, 19.882], [1.256, -0.011, 21.994], [6.505, 7.897, 23.091], [3.001, 2.65, 23.093], [6.505, 9.371, 21.702], [4.907, 0.461, 19.886], [10.048, 1.344, 19.419], [6.505, 1.398, 21.508], [1.189, 0.168, 19.917], [1.088, 8.03, 19.507], [4.753, 1.354, 23.466], [1.255, 1.359, 23.466], [6.074, 3.242, 18.444], [6.635, 1.438, 19.334], [10.005, 2.652, 23.093], [3.006, 9.374, 21.707], [9.938, 6.778, 19.36], [6.502, 2.649, 23.093], [6.561, 5.043, 15.047], [1.255, 6.607, 23.467], [10.008, 7.901, 23.095], [6.062, 6.967, 15.942], [3.005, 1.401, 21.508], [6.531, 8.285, 17.461], [4.755, -0.013, 21.993], [4.753, 5.235, 21.986], [8.375, 9.303, 17.805], [6.508, 6.647, 21.504], [3.198, 3.28, 17.999], [8.251, 1.354, 23.464], [2.828, 7.244, 15.522], [1.619, 5.736, 15.047], [3.044, 0.594, 19.183], [8.256, 6.604, 23.46], [1.254, 5.24, 21.99], [6.46, 7.033, 19.426], [1.251, 3.801, 23.52], [0.759, 2.865, 19.187], [9.936, 5.198, 17.979], [8.254, 7.411, 11.087], [4.754, 3.795, 23.514], [1.321, 4.406, 18.213], [1.657, 8.556, 16.394], [10.011, 1.403, 21.51], [3.006, 7.899, 23.093], [2.878, 6.043, 17.856], [9.839, 4.706, 14.58], [6.956, 7.688, 14.371], [8.145, 5.488, 19.848], [8.253, 3.796, 23.516], [6.524, 5.751, 17.681], [10.007, 9.374, 21.706], [8.214, 8.022, 19.471], [4.742, 5.445, 19.724], [6.504, 4.121, 21.701], [3.006, 7.267, 19.499], [8.238, 0.189, 19.848], [4.756, 6.602, 23.46], [3.004, 6.65, 21.506], [10.016, 6.653, 21.507], [8.565, 9.118, 15.801], [8.254, 5.236, 21.989], [1.804, 0.925, 17.513], [3.002, 4.123, 21.704], [8.255, -0.015, 21.993], [4.757, 9.044, 23.518], [8.254, 9.046, 23.519], [1.257, 9.049, 23.523], [4.652, 4.653, 17.898], [9.984, 7.993, 17.727], [4.39, 5.703, 15.873], [4.232, 0.844, 17.362], [1.259, 3.45, 16.254], [4.921, 4.607, 14.703], [9.508, 0.29, 12.495], [7.011, 2.44, 14.227], [7.888, 3.918, 14.71], [2.829, 1.964, 16.541], [3.01, 7.788, 13.637], [7.782, 6.037, 11.533], [1.66, 1.552, 13.582], [8.36, 9.64, 13.218], [5.348, 10.034, 16.714], [4.837, 8.028, 19.713], [2.711, 1.121, 14.938], [0.988, 9.214, 17.924], [10.006, 0.033, 17.866], [10.63, 5.381, 12.269], [4.548, 8.374, 15.99], [1.427, 3.358, 13.672], [6.824, 0.3, 17.669]]}, "run_times": ["melt and quench of 2 cells with the learned potential PET-MAD, 64 runs (166 atoms): 2,324 to 5,666 s each on 4 vCPUs (AMD EPYC, Intel Xeon).", "r²SCAN relaxation, 128 runs (166 atoms): 115 to 806 s each on 16 vCPUs (AMD EPYC, Intel Xeon).", "HSE06 single point, 4 runs (166 atoms): 637 to 804 s each on 16 vCPUs (AMD EPYC, Intel Xeon)."]}